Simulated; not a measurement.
{"formula": "LiCoInF6", "space_group": "P4_2nm", "property": "orbital make-up of the electronic states", "method": {"name": "r²SCAN+U (U = 2.3 eV on Co), with Löwdin's projections of the states", "program": "our DFT code", "known_error": "In our tests on eleven compounds of Cr to Ni, VASP's U, which acts on other orbitals than our DFT code's, gave the d states 1 to 9 points more of the valence edge, in one made the lowest empty state another band's, and moved the d states' centre up by up to 0.4 eV and the anion's p down by up to 0.6 in the five where those were compared, while another choice of orbitals often changes a share by 10 to 60% of itself."}, "notes": ["Our DFT code projects the states on free atoms' orbitals, made orthogonal by Löwdin's method, and our own script averages over energy, so counts and shares are approximate.", "A shell's centre is the mean energy of the middle 80% of its filled states, over all its element's atoms, and its marks are the means around their 10% and 90% points. Its count includes its share of the bonds, so a formally empty shell has one too.", "What a shell has below the lowest energy that is counted, as in the 2s bands of N, O and F, is left out, so its count can be short.", "Energies are from the valence-band top, and states are counted down to −12 eV, or −17 for In 5s. A shell may have gaps between its marks, so its centre is a mean and needn't be a level. Weight in a distant band can pull a mark far out, and the centre too.", "The U lowers the filled states of the shell that it acts on and raises the empty ones, so these figures depend on its size.", "The shares of the highest filled and the lowest empty state are means over any states that are degenerate with them. Those within 0.3 eV can differ, since a flatter band nearby can outweigh that state.", "These states are calculated without spin–orbit coupling, which would split In 5p.", "The remaining notes are on the crystal's structure and ground state.", "In our tests on five chlorides and bromides, the gap in r²SCAN with a U was up to 1.5 eV too narrow. We have tested no fluoride, whose gap may be several eV too narrow.", "r²SCAN+U can choose the wrong magnetic order, or give one to a crystal that really has none."], "caution": "Some of these results are doubtful; see the notes after them.", "structure": {"cell": {"a": 4.759, "c": 9.519}, "sites": [["Li", "2a", 0, 0, 0], ["Co", "2a", 0, 0, 0.331], ["In", "2a", 0, 0, 0.6648], ["F", "4c", 0.1915, 0.1915, 0.1639], ["F", "4c", 0.1982, 0.1982, 0.4961], ["F", "4c", 0.1993, 0.1993, 0.8325]], "relaxed_in": "r²SCAN+U (U = 2.3 eV on Co)", "starting_structure": "a calculated one from the Alexandria database"}, "values": {"filled_shells": {"Co 3d": {"electrons_per_atom": 7.1, "centre_eV": -2.01, "lower_mark_eV": -5.1, "upper_mark_eV": -0.1}, "In 5s": {"electrons_per_atom": 0.4, "centre_eV": -6.34, "lower_mark_eV": -6.6, "upper_mark_eV": -4.4}, "In 5p": {"electrons_per_atom": 0.5, "centre_eV": -4.77, "lower_mark_eV": -5.7, "upper_mark_eV": -3.3}, "F 2p": {"electrons_per_atom": 5.7, "centre_eV": -3.73, "lower_mark_eV": -5.5, "upper_mark_eV": -2.5}}, "shares_within_0.3_eV_of_the_valence_band_top_percent": {"Co 3d": 89, "F 2p": 10, "the rest": 1}, "shares_within_0.3_eV_of_the_conduction_band_bottom_percent": {"In 5s": 36, "F 2p": 11, "In 5p": 2, "Co 3d": 1, "the rest": 51}, "shares_of_the_highest_filled_state_percent": {"Co 3d": 88, "F 2p": 12}, "shares_of_the_lowest_empty_state_percent": {"In 5s": 35, "F 2p": 9, "the rest": 56}}, "ground_state": {"method": "r²SCAN+U", "program": "our DFT code", "energy_above_hull_meV_per_atom": 7, "magnetic_order": "antiferromagnetic", "kind_of_order_is_decided_in_this_method": false}, "notes_on_the_results": {"notes": ["The rest of the states lies in shells that aren't named, such as most elements' outer s, or in no orbital, as between the atoms. At the conduction-band bottom it is so large that the named shells are a poor description. Most metals' empty p shells aren't projected on, so their neighbours' counts and shares take in part of that weight.", "The remaining notes are on the crystal's structure and ground state.", "The magnetic order is undecided, since the lowest states are too close to rank with confidence.", "The gap depends on the order: in r²SCAN+U and on the same k-points, another state, with a net moment of 3.0 μB per formula unit, has a gap that is 0.10 eV narrower.", "The electrons with a U may settle in several states, and this is the lowest that a search found in this cell."]}, "run_times": {"this_property": ["Our DFT code, r²SCAN+U single point with density of states (36 atoms, 54 k-points, 432-point k-mesh for the density of states, spin-polarised): 3.2 min on 16 vCPUs (AMD EPYC)."]}}